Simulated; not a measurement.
{"formula": "BaMo3O10", "space_group": "P2_1/c", "property": "electric field gradients and quadrupole couplings", "method": {"name": "r²SCAN", "program": "dft", "known_error": "In our tests on 74 crystals, 83 quadrupole couplings of various elements lay typically 10% from the measured ones, and within 25% four times in five, though small ones can be far off."}, "notes": ["The gradients are for atoms at rest. Vzz is the tensor's principal value of largest size. A coupling is the size of eQVzz/h, for the isotope's tabulated quadrupole moment Q (Stone, IAEA, INDC(NDS)-0833, 2021). A site's number counts its element's sites in the structure's order.", "The remaining notes are on the crystal's structure and ground state.", "The gap in r²SCAN is typically 20 to 30% too narrow, by our tests."], "caution": "Some of these results are doubtful; see the notes after them.", "values": {"sites": {"Ba": {"Vzz_1e21_V_per_m2": -10.2, "asymmetry": 0.3, "isotope": "137Ba", "quadrupole_coupling_size_MHz": 58.2, "highest_NQR_line_MHz": 29.5}, "Mo1": {"Vzz_1e21_V_per_m2": -9.51, "asymmetry": 0.94, "isotope": "95Mo", "quadrupole_coupling_size_MHz": 5.06, "highest_NQR_line_MHz": 1.35}, "Mo2": {"Vzz_1e21_V_per_m2": 6.36, "asymmetry": 0.63, "isotope": "95Mo", "quadrupole_coupling_size_MHz": 3.38, "highest_NQR_line_MHz": 0.951}, "Mo3": {"Vzz_1e21_V_per_m2": -11.3, "asymmetry": 0.84, "isotope": "95Mo", "quadrupole_coupling_size_MHz": 6.0, "highest_NQR_line_MHz": 1.63}, "O1": {"Vzz_1e21_V_per_m2": 5.09, "asymmetry": 0.76, "Vzz_axis": "along b", "isotope": "17O", "quadrupole_coupling_size_MHz": 3.15, "highest_NQR_line_MHz": 0.867}, "O2": {"Vzz_1e21_V_per_m2": 3.64, "asymmetry": 0.44, "Vzz_axis": "at 70° to its shortest bond (to Mo)", "isotope": "17O", "quadrupole_coupling_size_MHz": 2.25, "highest_NQR_line_MHz": 0.653}, "O3": {"Vzz_1e21_V_per_m2": 2.89, "asymmetry": 0.86, "Vzz_axis": "along b", "isotope": "17O", "quadrupole_coupling_size_MHz": 1.79, "highest_NQR_line_MHz": 0.484}, "O4": {"Vzz_1e21_V_per_m2": 0.89, "asymmetry": 0.81, "Vzz_axis": "at 76° to its shortest bond (to Mo)", "isotope": "17O", "quadrupole_coupling_size_MHz": 0.549, "highest_NQR_line_MHz": 0.15}, "O5": {"Vzz_1e21_V_per_m2": -1.42, "asymmetry": 0.84, "Vzz_axis": "at 57° to its shortest bond (to Mo)", "isotope": "17O", "quadrupole_coupling_size_MHz": 0.878, "highest_NQR_line_MHz": 0.238}, "O6": {"Vzz_1e21_V_per_m2": 5.71, "asymmetry": 0.2, "Vzz_axis": "along b (towards a neighbouring Mo)", "isotope": "17O", "quadrupole_coupling_size_MHz": 3.54, "highest_NQR_line_MHz": 1.05}, "O7": {"Vzz_1e21_V_per_m2": 5.45, "asymmetry": 0.83, "Vzz_axis": "towards a neighbouring Mo", "isotope": "17O", "quadrupole_coupling_size_MHz": 3.38, "highest_NQR_line_MHz": 0.918}, "O8": {"Vzz_1e21_V_per_m2": 3.13, "asymmetry": 0.89, "Vzz_axis": "towards a neighbouring Mo", "isotope": "17O", "quadrupole_coupling_size_MHz": 1.94, "highest_NQR_line_MHz": 0.522}, "O9": {"Vzz_1e21_V_per_m2": -3.31, "asymmetry": 0.75, "Vzz_axis": "at 82° to its shortest bond (to Mo)", "isotope": "17O", "quadrupole_coupling_size_MHz": 2.05, "highest_NQR_line_MHz": 0.564}, "O10": {"Vzz_1e21_V_per_m2": -2.81, "asymmetry": 0.91, "Vzz_axis": "along a", "isotope": "17O", "quadrupole_coupling_size_MHz": 1.74, "highest_NQR_line_MHz": 0.466}}}, "structure": {"cell": {"a": 7.063, "b": 7.572, "c": 15.136, "beta": 106.34}, "sites": [["Ba", "4e", 0.1778, 0.1276, 0.3165], ["Mo", "4e", 0.2817, 0.1371, 0.6002], ["Mo", "4e", 0.3296, 0.6475, 0.6348], ["Mo", "4e", 0.3479, 0.6276, 0.4148], ["O", "4e", 0.1068, 0.1468, 0.6608], ["O", "4e", 0.111, 0.6113, 0.6617], ["O", "4e", 0.1464, 0.1297, 0.4877], ["O", "4e", 0.189, 0.6153, 0.3066], ["O", "4e", 0.1961, 0.636, 0.4909], ["O", "4e", 0.3439, 0.6127, 0.1195], ["O", "4e", 0.3662, 0.1205, 0.1149], ["O", "4e", 0.4318, 0.1128, 0.929], ["O", "4e", 0.4332, 0.6394, 0.9157], ["O", "4e", 0.4953, 0.135, 0.7577]], "relaxed_in": "r²SCAN", "starting_structure": "a calculated one from the Materials Project"}, "ground_state": {"method": "r²SCAN", "program": "dft", "energy_above_hull_meV_per_atom": 6, "magnetic_order": "none"}, "notes_on_the_results": {"notes": ["By Löwdin's projections, O1's p orbital along the axis of Vzz holds 1.49 electrons, and the two across it 1.60 each on average; O6's p orbital along the axis of Vzz holds 1.52 electrons, and the two across it 1.67 each on average; O7's p orbital along the axis of Vzz holds 1.56 electrons, and the two across it 1.70 each on average. These counts move charge from anions to cations, so they compare only between sites with like neighbours, and to about 0.03 electron. So small an imbalance says little about the gradient.", "Where the asymmetry is near 1, Vzz's sign and axis say little.", "The remaining notes are on the crystal's structure and ground state.", "The crystal's relaxation began in space group P2_1 with 56 atoms in the primitive cell, and ended within 0.03 Å of the higher symmetry of space group P2_1/c."]}, "run_times": {"this_property": ["r²SCAN single point with electric field gradients (56 atoms, 48 k-points): 40 s on 16 vCPUs (AMD EPYC).", "r²SCAN single point (56 atoms, 48 k-points): 48 s on 16 vCPUs (AMD EPYC).", "Together these used 23 vCPU-minutes."]}}